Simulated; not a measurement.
{"formula": "Sr4PbO6", "space_group": "R-3c", "property": "electric field gradients and quadrupole couplings", "method": {"name": "r²SCAN", "program": "dft", "known_error": "In our tests on 74 crystals, 83 quadrupole couplings of various elements lay typically 10% from the measured ones, and within 25% four times in five, though small ones can be far off."}, "notes": ["The gradients are for atoms at rest. Vzz is the tensor's principal value of largest size. A coupling is the size of eQVzz/h, for the isotope's tabulated quadrupole moment Q (Stone, IAEA, INDC(NDS)-0833, 2021). A site's number counts its element's sites in the structure's order.", "Spin–orbit coupling is left out, which can move the gradients at and beside Pb. In our tests it moved some heavy elements' by next to nothing, and Bi's in Bi₂Se₃ by over half.", "We haven't compared a gradient at Pb with measurement, so the known error doesn't cover it.", "The remaining notes are on the crystal's structure and ground state.", "The gap in r²SCAN is typically 20 to 30% too narrow, by our tests."], "structure": {"cell": {"a": 10.036, "c": 12.142}, "sites": [["Sr", "6a", 0, 0, 0.25], ["Sr", "18e", 0.3586, 0, 0.25], ["Pb", "6b", 0, 0, 0], ["O", "36f", 0.0304, 0.1912, 0.3944]], "relaxed_in": "r²SCAN", "starting_structure": "a calculated one from the Alexandria database"}, "values": {"sites": {"Sr1": {"Vzz_1e21_V_per_m2": -11.1, "asymmetry": 0.0, "isotope": "87Sr", "quadrupole_coupling_size_MHz": 81.6, "highest_NQR_line_MHz": 13.6}, "Sr2": {"Vzz_1e21_V_per_m2": -3.86, "asymmetry": 0.28, "isotope": "87Sr", "quadrupole_coupling_size_MHz": 28.5, "highest_NQR_line_MHz": 4.72}, "Pb": {"Vzz_1e21_V_per_m2": -2.48, "asymmetry": 0.0}, "O": {"Vzz_1e21_V_per_m2": 6.87, "asymmetry": 0.25, "Vzz_axis": "towards a neighbouring Pb", "isotope": "17O", "quadrupole_coupling_size_MHz": 4.25, "highest_NQR_line_MHz": 1.26}}}, "ground_state": {"method": "r²SCAN", "program": "dft", "energy_above_hull_meV_per_atom": 36, "magnetic_order": "none"}, "notes_on_the_results": {"notes": ["By Löwdin's projections, O's p orbital along the axis of Vzz holds 1.54 electrons, and the two across it 1.72 each on average. These counts move charge from anions to cations, so they compare only between sites with like neighbours, and to about 0.03 electron. In our tests an imbalance of under 0.2 electron followed the gradient poorly."]}, "run_times": {"this_property": ["r²SCAN single point with electric field gradients (22 atoms, 108 k-points): 19 s on 4 vCPUs (Intel Xeon).", "r²SCAN single point (22 atoms, 108 k-points): 25 s on 4 vCPUs (Intel Xeon).", "Together these used 2.9 vCPU-minutes."]}}